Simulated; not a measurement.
{"formula": "TlNi(CO3)2", "space_group": "R-3", "property": "magnetic ground state among collinear orders", "method": {"name": "r²SCAN+U (U = 2.4 eV on Ni)", "program": "dft", "known_error": "On oxides and halides with a U in our tests, it told rightly whether a magnet has a net moment or is an antiferromagnet in 158 of 184, missed measured ordered moments by 0.3 μB on average, and gave an order to 10 of 11 that really have none. Its competing phases and elements may have used any of our builds. Put on one zero, their energies agreed within 0.13 meV per atom in nine of ten, but about one magnetic run in fifty ended in another state."}, "notes": ["The moments are spins alone, and a site's is that within a sphere whose radius is about 0.4 of its atom's shortest bond.", "The values with spin–orbit coupling rest on a further run, with no atom moved and the spins started along c. All the others leave it out.", "In our tests on oxides of divalent Mn or Ni, the gap in r²SCAN with a U was mostly too narrow, by up to 1.8 eV."], "caution": "Some of these results are doubtful; see the notes after them.", "values": {"magnetic_order": "antiferromagnetic", "kind_of_order_is_decided_in_this_method": true, "net_moment_μB_per_formula_unit": 0.0, "site_moments_μB": {"Tl": [0.21, -0.21], "Ni": [1.72, -1.72], "O": [0.07, -0.07, 0.02, -0.02]}, "with_spin_orbit": {"sizes_of_spin_moments_μB": {"Tl": 0.21, "Ni": 1.72}}, "without_it_on_the_same_k_points": {"sizes_of_spin_moments_μB": {"Tl": 0.21, "Ni": 1.72}}, "list_of_orders": [{"order": "the ground state's order (spins opposed in 2/3 of the Ni–Ni pairs at 4.87 Å and 2/3 at 6.17 Å)", "energy_meV_per_magnetic_atom": -12.2}, {"order": "parallel spins", "energy_meV_per_magnetic_atom": 0}, {"order": "spins opposed in 2/3 of the Ni–Ni pairs at 4.87 Å and 1/3 at 6.17 Å", "energy_meV_per_magnetic_atom": 26}, {"order": "spins opposed in none of the Ni–Ni pairs at 4.87 Å and all at 6.17 Å", "energy_meV_per_magnetic_atom": 27}]}, "structure": {"cell": {"a": 4.865, "c": 16.452}, "sites": [["Tl", "3a", 0, 0, 0], ["Ni", "3b", 0, 0, 0.5], ["C", "6c", 0, 0, 0.2377], ["O", "18f", 0.0461, 0.2843, 0.2393]], "relaxed_in": "r²SCAN+U (U = 2.4 eV on Ni)", "starting_structure": "a calculated one from the Alexandria database"}, "ground_state": {"method": "r²SCAN+U", "program": "dft", "energy_above_hull_meV_per_atom": 64}, "notes_on_the_results": {"notes": ["By their coarse meshes of k-points, the list's energies can be several meV off.", "Spins are opposed in 2/3 of the Ni–Ni pairs at 4.87 Å and in 2/3 at 6.16 Å. The spins form alternating (012) layers, 3.8 Å apart.", "This is the lowest state found from seven collinear starts. The list's distances and energies, per Ni, are from rougher runs with fewer k-points, on the structure relaxed from parallel spins. With the two compared states relaxed and with the full k-points, this state lies 14.5 meV per Ni below parallel spins. The list leaves out the state without moments, which lies at +2291.", "The starting structure's symmetry leaves electrons in a partly filled degenerate level, which this order's lower symmetry splits. Parallel spins weren't found with the same distortion, so the small difference between the two may hold more than a coupling of the spins.", "In its magnetic order, a distortion strains the crystal by up to 0.5% and shifts atoms by up to 0.01 Å, which is averaged out in the structure that is given.", "The electrons with a U may settle in several states, and this is the lowest that a search found in this cell. A run that starts from free atoms' orbitals, with high parallel spins, ends instead in a metal. That lies 3 meV per atom above the lowest state that a search of the orbitals finds, with both on a starting guess that a learned potential had relaxed and DFT hadn't."]}}